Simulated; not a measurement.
{"formula": "CrPd6Ag", "space_group": "P4/mmm", "property": "Bader charges", "method": {"name": "r²SCAN, with Bader's analysis of the density", "program": "our DFT code", "known_error": "In our tests on over 100 crystals, our DFT code's and VASP's mean charges of an element differed by 0.01 e in the median, and by about 0.3 e at most, in perchlorates, where our DFT code's match a calculation with all the electrons."}, "notes": ["Sites are numbered by element in the order of the structure's list, and are given only where an element's atoms differ by 0.05 e or more.", "A Bader charge is not an oxidation state: in a salt it's usually smaller, and in an alloy it also counts how the atoms share the space.", "Our own script averages the atoms' charges, and gives any maximum of the density on a bond between two like atoms of a non-metal or metalloid to those atoms.", "Electrons between the atoms, as in an electride, count as an atom's unless the density has a maximum there.", "The remaining notes are on the crystal's structure and ground state.", "r²SCAN puts the magnetic metals Cr, Fe and Co too low in energy beside many of their compounds, so one that has been made can seem unstable, most of all where that element is among its competing phases.", "r²SCAN can give a metal moments that are too large, or that the real one lacks, and can choose the wrong order."], "structure": {"cell": {"a": 3.927, "c": 7.821}, "sites": [["Cr", "1a", 0, 0, 0], ["Pd", "1c", 0.5, 0.5, 0], ["Pd", "1d", 0.5, 0.5, 0.5], ["Pd", "4i", 0, 0.5, 0.2417], ["Ag", "1b", 0, 0, 0.5]], "relaxed_in": "r²SCAN", "starting_structure": "a calculated one from the Alexandria database"}, "values": {"mean_charges_e": {"Cr": 1.06, "Pd": -0.2, "Ag": 0.14}, "charges_of_unlike_sites_e": {"Pd1": -0.27, "Pd2": -0.09, "Pd3": -0.21}, "mean_basin_volumes_Å3": {"Cr": 10.5, "Pd": 15.9, "Ag": 15.0}}, "ground_state": {"method": "r²SCAN", "program": "our DFT code", "energy_above_hull_meV_per_atom": 5, "magnetic_order": "antiferromagnetic"}, "run_times": {"this_property": ["Our DFT code, r²SCAN single point with Bader charges (16 atoms, 392 k-points, spin-polarised): 37 s on 16 vCPUs (AMD EPYC)."]}}